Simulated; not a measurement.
{"fragment": "Ti(NH3)I", "formula": "TiH3NI", "face": "TiN(100)", "about": "Part of a network of reactions for the thermal atomic layer deposition of TiN on itself. The slab was cut from the crystal at rev-vdW-DF2's lattice (a = 4.230 Å), and is 6.4 Å thick, with its lowest 50% of atoms held and N and Ti outermost. In rev-vdW-DF2 it had the lowest surface energy of 6 endings with the film's own formula, of 6 low-index faces that aren't polar, each in its smallest cell. In rev-vdW-DF2's tests of this slab with Cl, CO and an adatom, a finer k-mesh than the energies' moved an energy of adsorption by up to 0.03 eV (1.4%), a wider cell (where the site was the same) by 0.010 eV (0.5%), and more held layers by 0.12 eV (6.2%), where the percentages are of those energies' mean size. Its low work function can bring the program's warning of density in the vacuum, but 7.5 Å more vacuum moved the energies of NH₃, NH₂ and Br by under 0.001 eV (0.1% of their binding). Vibrations are taken on a rigid slab, so by the reduced mass the stretch of a bond to one of its N, other than H's, can be a quarter or more too low.", "method": "Plane-wave PAW DFT. rev-vdW-DF2 made the structures and vibrations, from starts that learned potentials proposed, and r²SCAN+rVV10, optB88-vdW and RPBE are single points on those structures. optB88-vdW is close kin to rev-vdW-DF2, so their agreement shows little, and RPBE has no dispersion, so it binds large fragments too weakly. A star marks what is adsorbed. Each fragment is alone in its cell on a clean face, where a film that grows is crowded and rough. Energies are electronic, with no zero-point energy unless they say so. The slab is Ti48N48, with its lowest 48 atoms held, in a cell of 1.07 nm² by 25 Å, with a dipole correction. Its k-mesh is 2×2 shifted for structures and 3×3 for energies, which are extrapolated from a Gaussian smearing of 0.2 eV. Each energy had a search for lower electronic states. rev-vdW-DF2's also tested for a magnet, and the other methods have spin only where it found one. Free molecules and solids were relaxed in rev-vdW-DF2 too, in cells and meshes of their own, and each method has one cutoff for them and the slab. Atoms count as bonded within 1.22 times the sum of their covalent radii plus 0.1 Å, and hollows of different stacking aren't told apart. Wavenumbers are with the slab held still, so by the reduced mass the stretch of a bond to one of its atoms is too low, by up to about half where that atom is much the lighter.", "search": "The learned potential PET-MAD relaxed 112 starts, which were made by docking it at random sites. It then tried 64 changes to the lowest. Another learned potential relaxed 144 more starts. DFT relaxed 4 of the proposed structures.", "known_errors": ["Against 9 binding energies of H, O and small molecules on Ru, Rh and Ir, derived from measurements, the mean absolute error was 0.33 eV (29% of the mean size) in rev-vdW-DF2, 0.49 (43%) in r²SCAN+rVV10, 0.33 (29%) in optB88-vdW and 0.29 (25%) in RPBE. In rev-vdW-DF2, all of them were too strong. RPBE's error is mostly that of NH₃ and two alkanes, which it binds too weakly or not at all. In rev-vdW-DF2, 7 differences between them of over 0.2 eV (0.61 on average) were 25% off, and 100% had the right sign. So rev-vdW-DF2 missed our pass mark (0.2 eV and 25%, with differences under 50% off and 85% right in sign). Trends between faces are barely tested. No measured case had a halogen, a precursor or a large ligand, or was on Mo or a compound.", "In all 26 whole reactions that were checked against tabulated enthalpies (of metal halides, carbonyls and RuO₄), all four methods put the way from the gaseous precursor to the film too far uphill, by a mean 1.6 to 1.9 eV a molecule (47% to 57% of the mean size). Their spread doesn't show this error, and how it's shared among the steps is unknown.", "A random 75 early fragments were searched again, about three times as hard and from another seed. In rev-vdW-DF2 that found a state over 0.1 eV lower (3% of a mean formation energy) in 6 of them, by at most 0.8 eV. The larger ones among them had had about 50 to 65 starts on PET-MAD, where later ones have 112."], "formation_energy_eV": {"reaction": "Ti(solid) + HI(g) + NH3(g) → Ti(NH3)I* + 0.5 H2(g)", "rev-vdW-DF2": -1.86, "r²SCAN+rVV10": -2.21, "optB88-vdW": -2.05, "RPBE": -0.93, "range": "1.28 eV, 73% of their mean size (0.35 eV without RPBE)", "signs": "agree"}, "in_rev-vdW-DF2": {"bonded": "Ti to 1 N and 4 Ti; I to 1 Ti", "bonds_to_the_slab_Å": {"Ti1–N(s)": [1.9], "Ti1–Ti(s)": [2.74, 2.87, 3.1, 3.23], "I2–Ti(s)": [3.08]}, "own_bonds_Å": {"Ti1–I2": 2.71, "Ti1–N3": 2.22, "N3–H4": 1.03, "N3–H5": 1.03, "N3–H6": 1.03}, "bader_charge_e": 0.38, "bader_charges_e": {"Ti1": 1.04, "I2": -0.65, "N3": -1.14, "H4": 0.37, "H5": 0.39, "H6": 0.37}, "work_function_eV": {"clean": 3.17, "with_it": 3.02}, "d_band_centre_of_the_bonded_atoms_when_clean_eV": 0.79, "moment_of_the_cell_μB": 1.02, "largest_move_of_a_slab_atom_Å": 0.12, "wavenumbers_cm-1": "29 44 61 64 94 124 191 196 296 378 482 521 1138 1565 1577 3252 3362 3405", "poses_and_their_eV_above_it_on_the_structures_mesh": [["Ti to 1 N and 4 Ti; I to 1 Ti", 0.0], ["Ti to 2 N and 2 Ti; I to 1 Ti", 0.04]], "structure_Å": "Ti1 0.00 0.00 1.89; I2 2.46 0.03 3.01; N3 -1.64 0.78 3.16; H4 -1.38 1.50 3.84; H5 -2.24 1.22 2.44; H6 -2.21 0.07 3.64; Ti(s) -1.91 -0.77 -0.12; Ti(s) -0.15 1.88 -0.10; Ti(s) 2.40 0.13 -0.07; Ti(s) 0.67 -2.45 -0.11; N(s) 0.24 -0.29 0.02"}, "run_times": ["a search for a fragment's poses with the learned potential PET-MAD (102 atoms): 372 s on 16 vCPUs (AMD EPYC).", "relaxations with a learned potential, and not DFT (102 atoms): 34 s on one shared H100.", "rev-vdW-DF2 relaxation of a slab, 5 runs (96 to 102 atoms): 72 to 572 s each on 16 vCPUs (AMD EPYC, Intel Xeon).", "rev-vdW-DF2 single point on a slab, with a search for lower electronic states, 3 runs (96 to 102 atoms): 53 to 339 s each on 16 vCPUs (AMD EPYC, Intel Xeon).", "r²SCAN+rVV10 single point on a slab, with a search for lower electronic states (96 atoms): 141 s on 16 vCPUs (AMD EPYC).", "optB88-vdW single point on a slab, with a search for lower electronic states (96 atoms): 53 s on 16 vCPUs (AMD EPYC).", "RPBE single point on a slab, with a search for lower electronic states (96 atoms): 125 s on 16 vCPUs (Intel Xeon).", "rev-vdW-DF2 single point on a slab, with a search for lower electronic states (102 atoms): 324 s on 32 vCPUs (Intel Xeon).", "rev-vdW-DF2 force constants of an adsorbate by finite differences in the DFT code (102 atoms): 1,942 s on 16 vCPUs (Intel Xeon).", "r²SCAN+rVV10 single point on a slab, with a search for lower electronic states (102 atoms): 380 s on 32 vCPUs (Intel Xeon).", "optB88-vdW single point on a slab, with a search for lower electronic states (102 atoms): 369 s on 32 vCPUs (Intel Xeon).", "RPBE single point on a slab, with a search for lower electronic states (102 atoms): 308 s on 32 vCPUs (Intel Xeon)."]}